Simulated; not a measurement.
{"formula": "CsLaIn2Br6", "space_group": "R3", "property": "refractive index and optical absorption", "method": {"name": "r²SCAN+rVV10 by independent particles, moved to HSE06's gap, without excitons, local fields, phonons or spin–orbit coupling", "program": "dft", "known_error": "In our tests on 54 crystals with direct gaps over 1.2 eV, it missed the refractive index measured below the gap by 3% on average, while Abbe numbers were about a quarter too high, and absorption near the edge was often only half the measured."}, "notes": ["r²SCAN+rVV10 misplaces the f levels of La, so the transitions from or to them are unreliable.", "The onsets share the error of HSE06's gap. In our tests on 31 oxides and halides of Zn, Cd, Ga, In, Ge, Sn or Sb, HSE06's gap was nearly always narrower than the measured one, by 0.55 eV on average.", "The remaining notes are on the crystal's structure and ground state.", "The gap of a halide in r²SCAN+rVV10 is typically 25 to 35% too narrow, by our tests."], "caution": "Some of these results are doubtful; see the notes after them.", "structure": {"cell": {"a": 8.462, "c": 18.9}, "sites": [["Cs", "3a", 0, 0, 0], ["La", "3a", 0, 0, 0.4569], ["In", "3a", 0, 0, 0.2345], ["In", "3a", 0, 0, 0.7584], ["Br", "9b", 0.0603, 0.3316, 0.5297], ["Br", "9b", 0.0441, 0.7657, 0.3506]], "relaxed_in": "r²SCAN+rVV10", "starting_structure": "a calculated one from the Alexandria database"}, "values": {"refractive_index_at_long_wavelengths": 1.94, "electronic_permittivity": 3.75, "refractive_index_at_589_nm": 2.01, "refractive_index_at_589_nm_by_polarisation": {"across c": 2.02, "along c": 1.99}, "birefringence_at_long_wavelengths": 0.024, "birefringence_at_589_nm": 0.029, "abbe_number": 17, "onset_of_direct_absorption_at_1_per_μm_eV": 4.07, "onset_above_band_gap_eV": 0.26, "onset_of_direct_absorption_at_10_per_μm_eV": 4.21, "direct_absorption_at_589_nm_per_μm": 0, "efficiency_of_an_ideal_solar_cell_0.5_μm_thick_by_direct_absorption_percent": 0.0}, "ground_state": {"method": "r²SCAN+rVV10", "program": "dft", "energy_above_hull_meV_per_atom": 86, "magnetic_order": "none"}, "notes_on_the_results": {"notes": ["Every transition is moved up by 0.86 eV, which makes the least direct gap 4.03 eV, as in HSE06. The band gap in HSE06 is 3.81 eV, and without phonons nothing is absorbed between the two.", "The transition across r²SCAN+rVV10's least direct gap, at Γ, is weak: its Kane energy 2|p|²/m is 0.04 eV, as a mean over polarisations (0.00 across c and 0.11 along c). That is summed over the 2 transitions within about 0.03 eV of the lowest. The first transition at that point whose mean Kane energy is 1 eV or more lies 0.55 eV higher.", "The polarisations' onsets lie close together: their spread, from where one reaches 1 per μm to where all do, is 0.02 eV.", "Up to 11 eV, the mean ε₂, smoothed by 0.1 eV, has peaks of 4.6 at 4.8 eV, 5.9 at 6.6 eV and 3.3 at 8.4 eV.", "Spin–orbit coupling, which is left out, narrows the band gap by 0.09 eV, and may move the onsets by as much.", "The remaining notes are on the crystal's structure and ground state.", "The crystal's relaxation moved far from the starting structure."]}, "run_times": {"this_property": ["HSE06 single point with band energies (10 atoms, 16 k-points, bands at 3 k-points): 51 s on 16 vCPUs (Intel Xeon).", "r²SCAN+rVV10 single point with independent-particle optics (10 atoms, 50 k-points, 122 bands, k·p interpolation between the k-points): 69 s on 4 vCPUs (Intel Xeon).", "r²SCAN+rVV10 single point with independent-particle optics (10 atoms, 50 k-points, 1 k-point for the optics, 38 empty bands): 53 s on 4 vCPUs (Intel Xeon).", "Together these used 22 vCPU-minutes."]}}